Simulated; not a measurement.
{"formula": "Ti6CBr12", "space_group": "P-1", "property": "electric field gradients and quadrupole couplings", "method": {"name": "r²SCAN+U+rVV10 (U = 1.4 eV on Ti)", "program": "dft", "known_error": "In our tests on 74 crystals, none a known magnet or with a U, 83 quadrupole couplings lay typically 10% from the measured ones, but small ones can be far off, and in four salts with nearly degenerate d orbitals Fe's Mössbauer splittings were mostly 1.6 to 3 times too large."}, "notes": ["The gradients are for atoms at rest. Vzz is the tensor's principal value of largest size. A coupling is the size of eQVzz/h, for the isotope's tabulated quadrupole moment Q (Stone, IAEA, INDC(NDS)-0833, 2021). A site's number counts its element's sites in the structure's order.", "The gradients are those of the magnetic state, whose order, uneven filling of the orbitals or slight distortion can give a site a gradient or an asymmetry that the structure's symmetry forbids. Where it makes a site's atoms differ, the largest is given. An NQR line leaves out the hyperfine field of that order, which would split it.", "The remaining notes are on the crystal's structure and ground state.", "A non-collinear magnetic order, of which none was calculated, may be lower.", "In our tests on five chlorides and bromides, the gap in r²SCAN with a U was up to 1.5 eV too narrow.", "r²SCAN+U+rVV10 can choose the wrong magnetic order, or give one to a crystal that really has none.", "A U can give moments to a compound with one d electron that really has none, as it does the metal SrVO₃, and VO₂, whose ions really pair.", "With a U, an order of the d orbitals can distort a crystal far more than it really does."], "caution": "Some of these results are doubtful; see the notes after them.", "values": {"sites": {"Ti1": {"Vzz_1e21_V_per_m2": 6.83, "asymmetry": 0.33, "isotope": "49Ti", "quadrupole_coupling_size_MHz": 40.8, "highest_NQR_line_MHz": 8.64}, "Ti2": {"Vzz_1e21_V_per_m2": 3.44, "asymmetry": 0.87, "isotope": "49Ti", "quadrupole_coupling_size_MHz": 20.5, "highest_NQR_line_MHz": 4.05}, "Ti3": {"Vzz_1e21_V_per_m2": -4.56, "asymmetry": 0.83, "isotope": "49Ti", "quadrupole_coupling_size_MHz": 27.3, "highest_NQR_line_MHz": 5.4}, "C": {"Vzz_1e21_V_per_m2": 0.9, "asymmetry": 0.82}, "Br1": {"Vzz_1e21_V_per_m2": -24.1, "asymmetry": 0.77, "Vzz_axis": "at 89° to its shortest bond (to Ti)", "isotope": "79Br", "quadrupole_coupling_size_MHz": 180, "highest_NQR_line_MHz": 98.6}, "Br2": {"Vzz_1e21_V_per_m2": -21.3, "asymmetry": 0.54, "Vzz_axis": "at 90° to its shortest bond (to Ti)", "isotope": "79Br", "quadrupole_coupling_size_MHz": 159, "highest_NQR_line_MHz": 83.1}, "Br3": {"Vzz_1e21_V_per_m2": -22.8, "asymmetry": 0.54, "Vzz_axis": "at 89° to its shortest bond (to Ti)", "isotope": "79Br", "quadrupole_coupling_size_MHz": 170, "highest_NQR_line_MHz": 89.2}, "Br4": {"Vzz_1e21_V_per_m2": -23.2, "asymmetry": 0.58, "Vzz_axis": "at 89° to its shortest bond (to Ti)", "isotope": "79Br", "quadrupole_coupling_size_MHz": 173, "highest_NQR_line_MHz": 91.4}, "Br5": {"Vzz_1e21_V_per_m2": -20.2, "asymmetry": 0.46, "Vzz_axis": "at 89° to its shortest bond (to Ti)", "isotope": "79Br", "quadrupole_coupling_size_MHz": 150, "highest_NQR_line_MHz": 77.8}, "Br6": {"Vzz_1e21_V_per_m2": -18.3, "asymmetry": 0.33, "Vzz_axis": "at 89° to its shortest bond (to Ti)", "isotope": "79Br", "quadrupole_coupling_size_MHz": 137, "highest_NQR_line_MHz": 69.6}}}, "structure": {"cell": {"a": 8.209, "b": 8.254, "c": 8.261, "alpha": 107.43, "beta": 107.51, "gamma": 106.74}, "sites": [["Ti", "2i", 0.0284, 0.0913, 0.2823], ["Ti", "2i", 0.1007, 0.2875, 0.033], ["Ti", "2i", 0.3046, 0.0408, 0.1015], ["C", "1a", 0, 0, 0], ["Br", "2i", 0.0793, 0.2282, 0.6949], ["Br", "2i", 0.1432, 0.4431, 0.3692], ["Br", "2i", 0.2213, 0.6951, 0.0776], ["Br", "2i", 0.3136, 0.9228, 0.7737], ["Br", "2i", 0.373, 0.1467, 0.4474], ["Br", "2i", 0.4486, 0.3779, 0.1456]], "relaxed_in": "r²SCAN+U+rVV10 (U = 1.4 eV on Ti)", "starting_structure": "a guess, made by putting other elements into another crystal's structure, and relaxing or resizing it with learned potentials"}, "ground_state": {"method": "r²SCAN+U+rVV10", "program": "dft", "energy_above_hull_meV_per_atom": 116, "magnetic_order": "antiferromagnetic"}, "notes_on_the_results": {"notes": ["By Löwdin's projections, Br1's p orbital along the axis of Vzz holds 1.93 electrons, and the two across it 1.76 each on average; Br3's p orbital along the axis of Vzz holds 1.91 electrons, and the two across it 1.75 each on average; Br4's p orbital along the axis of Vzz holds 1.93 electrons, and the two across it 1.76 each on average. These counts move charge from anions to cations, so they compare only between sites with like neighbours, and to about 0.03 electron. In our tests an imbalance of under 0.2 electron followed the gradient poorly.", "Where the asymmetry is near 1, Vzz's sign and axis say little.", "The remaining notes are on the crystal's structure and ground state.", "The crystal's relaxation began in space group R-3 with 19 atoms in the primitive cell, and didn't keep that symmetry.", "The electrons with a U may settle in several states, and this is the lowest that a search found in this cell."]}, "run_times": {"this_property": ["r²SCAN+U+rVV10 single point with electric field gradients (19 atoms, 96 k-points, spin-polarised): 4.4 min on 16 vCPUs (Intel Xeon).", "r²SCAN+U+rVV10 single point (19 atoms, 96 k-points, spin-polarised): 6.0 min on 16 vCPUs (Intel Xeon).", "Together these used 2.8 vCPU-hours."]}}